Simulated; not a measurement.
{"title": "Cl• breaking the last Si–O back bond of (*O)SiF₃, from the Si side, on α-quartz SiO₂(0001) with 9.7 F per nm² (after 1 HF)", "sort": "a radical's attack on the last back bond", "process": "chemical etching, by neutral molecules or atoms in a vacuum, with no ions, light or solvent", "equation": "(*O)SiF₃ + Cl(g) → *O• + SiClF₃(g)", "notation": "A star marks an atom that is bound to the rest of the solid, a dot a dangling bond, and (g) one molecule or atom in the gas.", "surface": "α-quartz SiO₂(0001) with 9.7 F per nm². The surface had already been through (*O)₂SiF₂ + HF(g) → (*O)SiF₃ + *OH. Each earlier step gave the lowest such product that a search found, whatever its barrier.", "molecules": ["Cl, chlorine atom"], "series": [{"series": "A radical breaks one of a surface atom's bonds (the surface: α-quartz SiO₂(0001) with 9.7 F per nm²; the site: 1; the bond: to *O (a back bond); the atom's end groups: F₃; the atom's bonds to the solid: 1; the atom that the radical attacks: the reacting one; the earlier steps: 1 × HF)", "what_changes": "the etchant", "here": "Cl"}, {"series": "A radical breaks one of a surface atom's bonds (the etchant: Cl; the atom's end groups: F₃; the atom's bonds to the solid: 1; the atom that the radical attacks: the reacting one; the earlier steps: 1 × HF; the kind of bond: one to the solid)", "what_changes": "the surface and its site", "here": "α-quartz SiO₂(0001) with 9.7 F per nm²; site 1; (*O)SiF₃; bond to *O (a back bond)"}, {"series": "A radical breaks one of a surface atom's bonds (the etchant: Cl; the surface: α-quartz SiO₂(0001) with 9.7 F per nm²; the site: 1; the atom's end groups at first: F₂; the atom that the radical attacks: the reacting one; the kind of bond: one to the solid; the earlier steps' gas: HF)", "what_changes": "the number of earlier steps on that atom", "here": "1, (*O)SiF₃, bond to *O (a back bond)"}], "method": {"slab": "The slab was cut from the bulk crystal, with five planes of Si. Its lowest layers are held at the bulk's places, and their cut bonds are capped with OH. Its top was annealed with the learned potential PET-MAD-S 1.6, and r²SCAN+rVV10 then chose among several forms. For this record DFT relaxed all but the 56 held atoms of the slab's 135 (Si₃₅H₁₅O₇₀F₁₅), in a periodic cell of 12.88 by 12.88 Å at 120° (1.44 nm²) that is 25 Å high.", "dft": "Plane-wave PAW DFT, with a cutoff of 570 eV (around which the plane waves fade out), the Γ point alone, Gaussian smearing of 0.01 eV and a dipole correction. Each gas is one molecule in a box, at the same cutoff. Structures were converged on r²SCAN+rVV10's own forces, to 0.03 eV/Å unless a doubt says otherwise, by our optimiser, in which a learned potential only chooses the next point. Each energy is then a single point with a search for lower electronic states, magnetic ones included. The values in HSE06-D3(BJ), rev-vdW-DF2 and RPBE are such single points on r²SCAN+rVV10's structures, and not those methods' own minima or saddles. RPBE has no dispersion term, so can put a state that dispersion binds, as it does a large adsorbed molecule, far too high.", "search": "Paths were searched with the potential PET-MAD (PET-MAD-S 1.6, learned from r²SCAN without spin), with D3(BJ) added. From 1 choice of reacting atoms it relaxed 95 poses with the bonds half made, tried to climb from 1 of them to saddles, and drove the bonds from 10 other starts, and found 11 paths, repeats included. 2 of the lowest paths were then tried in DFT. The record gives one that runs downhill from the gas if there is one, and otherwise the lowest, preferring those without side reactions. Each saddle has a negative curvature in DFT, and was followed down on both sides. A lower path, or another reaction altogether, may exist. Any barrier between the gas and the path's start wasn't searched for in DFT. Beside those counts, a second search from 21 new starts, with another learned potential, offered DFT one further path. The path that is given came from it. Paths that begin after some other reaction were refused. The lowest product was also sought by a second search, from new starts. In a further try DFT led the etchant to the bond along 5 open lines, which PET-MAD had helped to choose. On a line, one of the etchant's atoms was held near points 0.2 Å apart while the rest relaxed roughly, and was then let go. Saddles were sought freely from the humps of any line that ended as asked. Of 5 starts, none gave the step's new bonds with no other change, and none took the etchant to another atom or bond. The adsorbed complex was relaxed from a minimum that this try or an earlier search had met.", "clusters": "A value “on a cluster” is the slab's in HSE06-D3(BJ), plus the named method's less HSE06-D3(BJ)'s on H3ClF3OSi2, which is cut from each structure around the reacting atoms, with H on its 3 cut bonds. A gas is its own cluster. Those runs are the DFT code's, all-electron and scalar-relativistic, with the functionals in x2c-TZVPPall with added diffuse functions, and with no counterpoise correction. CCSD(T) is on restricted Hartree–Fock orbitals, with a frozen core and frozen natural orbitals, in x2c-TZVPPall, and MP2 adds the step to x2c-QZVPPall with diffuse functions, without extrapolating. Whatever the cluster leaves out, such as most of a molecule's binding by dispersion, stays the hybrid's. As a test of the cut, the change from r²SCAN+rVV10 to HSE06-D3(BJ) in the barrier differs by 0.05 eV between cluster and slab, or 4% of that value.", "zero_point_terms": "They are harmonic, from the vibrations of 7 atoms at and around the reacting bonds, with all the others held.", "warnings": "The optimiser's points go through the program's interface for dynamics, which can warn of a trajectory's energy whenever the search jumps to an unrelated structure. A real change of electronic state at a given structure shows against its single point, and is then listed as a doubt."}, "known_errors": ["For five abstractions of H from silanes and germane by H or Br atoms in the gas, whose measured activation energies are 0.03 to 0.22 eV, r²SCAN+rVV10 and HSE06-D3(BJ) gave no barrier, and CCSD(T) on r²SCAN+rVV10's paths was 67% too low, so all missed our mark. The highest step of one atom's removal didn't predict the measured activation energies of eight whole etches of Si and SiO₂, and missed our mark. Three of those, all by halogens or their atoms, had a stage for which no path to a stable product was found, and the other five were off by 0.8 eV on average (about 80%).", "In a random 44 steps with a whole barrier, a harder search from another seed moved that by a mean 0.04 eV (3%), and lowered no highest saddle by over 0.05 eV, but in two it found only a barrier 0.3 or 0.5 eV (5 or 48%) higher. Of eight with a partial or stray path, it lowered one by 1.05 eV (75% of those barriers' mean). Of 11 with no barrier, it gave a saddle in one. ", "Energies are electronic ones, extrapolated to no smearing, with no zero-point, thermal or entropy terms and no spin–orbit coupling. They hold for this slab and coverage, and the slab's size wasn't varied for this case.", "A surface that earlier steps prepared may not be in its lowest form. ", "A radical's barrier depends on the side from which it comes, and even a harder search can miss the best side. "], "doubts": ["Semilocal DFT spreads an unpaired electron too widely, which usually lowers a radical's barriers, and can remove them.", "Spin–orbit coupling is left out. It lowers a free halogen atom more than a bound one, so energies from the gas are too low, slightly for Cl and most for I."], "reacting_bonds": {"mechanism_searched": "The radical binds to the reacting Si atom, and the bond parts. An attack on the bond's other atom is another step.", "site_and_mechanism": "directly", "bonds_to_form": ["Si85–Cl136"], "bonds_to_break": ["Si85–O78"]}, "outcome": "One saddle was found on the path. The step's largest rise is from the adsorbed complex to the products apart.", "values": [{"quantity": "barrier", "definition": "The energy of the saddle less that of the adsorbed complex. The path itself starts 0.08 eV above the latter, and no barrier between those two was calculated.", "eV": {"r²SCAN+rVV10": 1.32, "CCSD(T) on a cluster": 2.06, "HSE06-D3(BJ)": 1.63, "rev-vdW-DF2": 1.13, "RPBE": 1.13, "ωB97M-V on a cluster": 1.76}, "agreement": "The slab's 3 methods with dispersion span 0.50 eV, or 38% of r²SCAN+rVV10's value.", "zero_point_term_to_add_eV": {"r²SCAN+rVV10": -0.04}}, {"quantity": "saddle's energy from the gas", "definition": "The energy of the saddle less that of the reactants apart. It's negative where the saddle lies below the gas's level.", "eV": {"r²SCAN+rVV10": 1.13, "CCSD(T) on a cluster": 1.92, "HSE06-D3(BJ)": 1.47, "rev-vdW-DF2": 0.98, "RPBE": 1.23, "ωB97M-V on a cluster": 1.6}, "agreement": "The slab's 3 methods with dispersion agree on the sign, and span 0.49 eV, or 43% of r²SCAN+rVV10's value. RPBE, without dispersion, has the same sign as r²SCAN+rVV10.", "zero_point_term_to_add_eV": {"r²SCAN+rVV10": -0.04}}, {"quantity": "reverse barrier", "definition": "The energy of the saddle less that of the path's end.", "eV": {"r²SCAN+rVV10": 0.28, "CCSD(T) on a cluster": 0.66, "HSE06-D3(BJ)": 0.51, "rev-vdW-DF2": 0.16, "RPBE": 0.53, "ωB97M-V on a cluster": 0.56}, "agreement": "The slab's 3 methods with dispersion span 0.35 eV, or 125% of r²SCAN+rVV10's value.", "zero_point_term_to_add_eV": {"r²SCAN+rVV10": -0.02}}, {"quantity": "largest rise", "definition": "Each method's own largest rise from one state to a later one, between the reactants and the products, among the states that it calculated. In r²SCAN+rVV10 it's from the adsorbed complex to the products apart.", "eV": {"r²SCAN+rVV10": 1.54, "CCSD(T) on a cluster": 2.06, "HSE06-D3(BJ)": 1.63, "rev-vdW-DF2": 1.32, "RPBE": 1.23, "ωB97M-V on a cluster": 1.76}, "agreement": "The slab's 3 methods with dispersion span 0.31 eV, or 20% of r²SCAN+rVV10's value.", "zero_point_term_to_add_eV": {"r²SCAN+rVV10": -0.05}}, {"quantity": "adsorption energy", "definition": "The energy of the adsorbed complex less that of the reactants apart. It's negative where the gas binds, before it reacts. Only places near the reacting sites were searched.", "eV": {"r²SCAN+rVV10": -0.19, "CCSD(T) on a cluster": -0.14, "HSE06-D3(BJ)": -0.16, "rev-vdW-DF2": -0.15, "RPBE": 0.09, "ωB97M-V on a cluster": -0.15}, "agreement": "The slab's 3 methods with dispersion agree on the sign, and span 0.04 eV, or 21% of r²SCAN+rVV10's value. RPBE, without dispersion, has the opposite sign to r²SCAN+rVV10.", "zero_point_term_to_add_eV": {"r²SCAN+rVV10": 0.01}}, {"quantity": "reaction energy", "definition": "The energy of the products apart less that of the reactants apart. It's negative where the step releases energy. The surface after was relaxed from this path's end, and may not be in its lowest form.", "eV": {"r²SCAN+rVV10": 1.35, "CCSD(T) on a cluster": 1.67, "HSE06-D3(BJ)": 1.38, "rev-vdW-DF2": 1.18, "RPBE": 0.45, "ωB97M-V on a cluster": 1.47}, "agreement": "The slab's 3 methods with dispersion agree on the sign, and span 0.20 eV, or 15% of r²SCAN+rVV10's value. RPBE, without dispersion, has the same sign as r²SCAN+rVV10.", "zero_point_term_to_add_eV": {"r²SCAN+rVV10": -0.04}}, {"quantity": "reaction energy before anything leaves", "definition": "The energy of the path's end less that of the reactants apart.", "eV": {"r²SCAN+rVV10": 0.85, "CCSD(T) on a cluster": 1.26, "HSE06-D3(BJ)": 0.96, "rev-vdW-DF2": 0.82, "RPBE": 0.7, "ωB97M-V on a cluster": 1.04}, "agreement": "The slab's 3 methods with dispersion agree on the sign, and span 0.14 eV, or 16% of r²SCAN+rVV10's value. RPBE, without dispersion, has the same sign as r²SCAN+rVV10.", "zero_point_term_to_add_eV": {"r²SCAN+rVV10": -0.02}}, {"quantity": "desorption energy of what leaves", "definition": "The energy of the products apart less that of the path's end. It includes the surface's relaxation afterwards, and no barrier to it was searched for.", "eV": {"r²SCAN+rVV10": 0.5, "CCSD(T) on a cluster": 0.41, "HSE06-D3(BJ)": 0.41, "rev-vdW-DF2": 0.35, "RPBE": -0.25, "ωB97M-V on a cluster": 0.43}, "agreement": "The slab's 3 methods with dispersion agree on the sign, and span 0.15 eV, or 30% of r²SCAN+rVV10's value. RPBE, without dispersion, has the opposite sign to r²SCAN+rVV10.", "zero_point_term_to_add_eV": {"r²SCAN+rVV10": -0.02}}], "rate_constants": {"about": "log₁₀ of rates in s⁻¹ over one saddle at one site, by harmonic transition-state theory. Each takes its method's energies, and r²SCAN+rVV10's quantum vibrations of the atoms that the zero-point terms cover, with those under 50 cm⁻¹ raised to that. The spread is that of the methods with dispersion. It isn't the whole error, since tunnelling, other paths, anharmonic motion and the other atoms' entropy are left out. None is given where a barrier is too low for the theory, or from a molecule that the method binds by under 3kT. They haven't been checked against measurements, and aren't rates of growth or etching.", "tables": [{"of": "From the gas over the saddle. It's for a free site and an ideal gas at 1 Torr, and holds while adsorbed molecules mostly desorb again. None is given where they would mostly fill the site. The products lie above this saddle, so the whole step can be far slower.", "rates": [{"celsius": 25, "log10_per_second": {"r²SCAN+rVV10": -14.6, "CCSD(T) on a cluster": -28.0, "HSE06-D3(BJ)": -20.5, "rev-vdW-DF2": -12.2, "RPBE": -16.3, "ωB97M-V on a cluster": -22.6}, "spread_in_decades": 15.8}, {"celsius": 250, "log10_per_second": {"r²SCAN+rVV10": -6.6, "CCSD(T) on a cluster": -14.2, "HSE06-D3(BJ)": -9.9, "rev-vdW-DF2": -5.2, "RPBE": -7.5, "ωB97M-V on a cluster": -11.2}, "spread_in_decades": 9.0}, {"celsius": 600, "log10_per_second": {"r²SCAN+rVV10": -2.2, "CCSD(T) on a cluster": -6.8, "HSE06-D3(BJ)": -4.2, "rev-vdW-DF2": -1.4, "RPBE": -2.8, "ωB97M-V on a cluster": -5.0}, "spread_in_decades": 5.4}]}, {"of": "From the adsorbed complex over the saddle. The molecule can desorb instead, so this doesn't rank gases by how readily they react. The products lie above this saddle, so the whole step can be far slower.", "rates": [{"celsius": 25, "log10_per_second": {"r²SCAN+rVV10": -9.8, "CCSD(T) on a cluster": -22.3, "HSE06-D3(BJ)": -15.0, "rev-vdW-DF2": -6.6, "RPBE": null, "ωB97M-V on a cluster": -17.1}, "spread_in_decades": 15.7}, {"celsius": 250, "log10_per_second": {"r²SCAN+rVV10": -0.4, "CCSD(T) on a cluster": null, "HSE06-D3(BJ)": -3.4, "rev-vdW-DF2": 1.4, "RPBE": null, "ωB97M-V on a cluster": -4.6}}]}, {"of": "Backwards from the path's end over the saddle. The molecule can desorb instead, so this doesn't rank gases by how readily they react.", "rates": [{"celsius": 25, "log10_per_second": {"r²SCAN+rVV10": 7.6, "CCSD(T) on a cluster": 1.3, "HSE06-D3(BJ)": 3.8, "rev-vdW-DF2": 9.6, "RPBE": null, "ωB97M-V on a cluster": 2.9}, "spread_in_decades": 8.3}, {"celsius": 250, "log10_per_second": {"r²SCAN+rVV10": 9.6, "CCSD(T) on a cluster": 5.9, "HSE06-D3(BJ)": 7.4, "rev-vdW-DF2": 10.7, "RPBE": null, "ωB97M-V on a cluster": 6.8}, "spread_in_decades": 4.8}, {"celsius": 600, "log10_per_second": {"r²SCAN+rVV10": 10.6, "CCSD(T) on a cluster": 8.4, "HSE06-D3(BJ)": 9.3, "rev-vdW-DF2": 11.3, "RPBE": null, "ωB97M-V on a cluster": 9.0}, "spread_in_decades": 2.9}]}]}, "notes": ["A separate search over sites and conformers found no product of this equation alone that lies more than 0.05 eV below this path's."], "states": {"about": "All of these are r²SCAN+rVV10's, unless a key names another method. An atom's number is its place in the cell, and a bonded neighbour is any atom within about 1.3 times the sum of the covalent radii, which at a saddle can be a mere contact. Energies count from the surface before the step, with any arriving gas far away. An imaginary wavenumber is from DFT's curvature along a direction that the optimiser's model gave, so its size is a lower limit. Atoms' moments are Hirshfeld's. A slab's gap and edges are those of the whole thin slab at its k-points, surface states and underside included, so they aren't the material's own. Where a molecule has no bound empty level, its LUMO is a state of its box. The dipole is the whole cell's, and is positive where its positive end is on top.", "in_order": [{"state": "the surface before the step", "is": "a minimum", "lengths_Å": {"Si85–O78": 1.59}, "bonded_neighbours_Å": {"O78": "Si85 1.59, Si66 1.61", "Si85": "F133 1.56, F134 1.57, F120 1.57, O78 1.59"}, "bader_charges_e": {"O78": -1.68, "Si85": 3.39}, "gap_eV": {"r²SCAN+rVV10": 6.57, "HSE06-D3(BJ)": 7.75}, "band_edges_from_the_vacuum_eV": {"r²SCAN+rVV10": {"highest_filled": -9.24, "lowest_empty": -2.67}, "HSE06-D3(BJ)": {"highest_filled": -10.19, "lowest_empty": -2.44}}, "dipole_e_Å": -0.72, "angles_deg": {"Si85–O78–Si66": 168}}, {"state": "the arriving gas", "is": "an atom of Cl", "bonded_neighbours_Å": {"Cl136": "none"}, "bader_charges_e": {"Cl136": 0.0}, "moments_muB": {"molecule": 1.0, "Cl136": 1.0}}, {"state": "the adsorbed complex", "is": "a minimum off the path, the lowest that was found with the gas whole, which may lie at another site", "energy_eV": -0.19, "lengths_Å": {"Cl136–F126": 2.84, "Cl136–Si89": 3.62}, "bonded_neighbours_Å": {"Si89": "F124 1.56, F130 1.57, O82 1.60, O74 1.61", "F126": "Si91 1.57", "Cl136": "none"}, "bader_charges_e": {"Si89": 3.38, "F126": -0.85, "Cl136": 0.01}, "moments_muB": {"cell": 1.0, "Cl136": 0.97}, "gap_eV": {"r²SCAN+rVV10": 1.35, "HSE06-D3(BJ)": 2.64}, "dipole_e_Å": -0.72}, {"state": "the path's start", "is": "a minimum", "energy_eV": -0.11, "lengths_Å": {"Si85–Cl136": 3.51, "Si85–O78": 1.59}}, {"state": "the saddle", "is": "a saddle", "energy_eV": 1.13, "lengths_Å": {"Si85–Cl136": 2.07, "Si85–O78": 1.97}, "angles_deg": {"O78–Si85–Cl136": 171}, "imaginary_wavenumber_per_cm": 234, "bonded_neighbours_Å": {"O78": "Si66 1.65, Si85 1.97", "Si85": "F134 1.58, F133 1.59, F120 1.59, O78 1.97, Cl136 2.07", "Cl136": "Si85 2.07"}, "bader_charges_e": {"O78": -1.1, "Si85": 3.34, "Cl136": -0.68}, "moments_muB": {"cell": 1.0, "O78": 0.63}, "gap_eV": {"r²SCAN+rVV10": 0.47, "HSE06-D3(BJ)": 1.04}, "dipole_e_Å": -0.87}, {"state": "the path's end", "is": "a minimum", "energy_eV": 0.85, "lengths_Å": {"Si85–Cl136": 2.0, "Si85–O78": 2.86}, "bonded_neighbours_Å": {"O78": "Si66 1.64", "Si85": "F133 1.56, F134 1.57, F120 1.58, Cl136 2.00", "Cl136": "Si85 2.00"}, "bader_charges_e": {"O78": -0.91, "Si85": 3.32, "Cl136": -0.76}, "moments_muB": {"cell": 1.0, "O78": 0.82}, "gap_eV": {"r²SCAN+rVV10": 1.97, "HSE06-D3(BJ)": 3.63}, "dipole_e_Å": -0.55}, {"state": "the surface after the step", "is": "a minimum", "bonded_neighbours_Å": {"O78": "Si66 1.65"}, "bader_charges_e": {"O78": -0.9}, "moments_muB": {"cell": 1.0, "O78": 0.83}, "gap_eV": {"r²SCAN+rVV10": 1.95, "HSE06-D3(BJ)": 3.62}, "band_edges_from_the_vacuum_eV": {"r²SCAN+rVV10": {"highest_filled": -8.93, "lowest_empty": -6.98}, "HSE06-D3(BJ)": {"highest_filled": -9.98, "lowest_empty": -6.35}}, "dipole_e_Å": -0.69}, {"state": "the leaving gas", "is": "a molecule of SiClF₃", "lengths_Å": {"Si85–Cl136": 2.0}, "bonded_neighbours_Å": {"Si85": "F134 1.56, F120 1.56, F133 1.56, Cl136 2.00", "Cl136": "Si85 2.00"}, "bader_charges_e": {"Si85": 3.32, "Cl136": -0.77}, "homo_lumo_gap_eV": {"r²SCAN+rVV10": 8.66, "HSE06-D3(BJ)": 9.2}}]}, "structures": {"about": "Positions in Å of the reacting groups and the atoms that hold them, with the vacuum along +z. The minima and saddles are r²SCAN+rVV10's. The slab is periodic in its plane, so two bonded atoms may be printed a cell apart.", "the path's start": "Si66 -2.30 12.14 12.49; O78 -2.57 11.18 13.76; Si85 -2.98 10.46 15.11; F120 -4.46 10.80 15.53; F133 -2.05 10.94 16.27; F134 -2.86 8.91 14.92; Cl136 -3.01 8.96 18.28", "the saddle": "Si66 -2.36 12.05 12.52; O78 -2.77 11.03 13.74; Si85 -3.04 10.28 15.54; F120 -4.54 10.80 15.47; F133 -1.93 11.40 15.78; F134 -2.84 8.89 14.81; Cl136 -3.00 9.57 17.49", "the path's end": "Si66 -2.38 12.05 12.48; O78 -2.76 11.01 13.69; Si85 -3.11 9.75 16.24; F120 -4.54 10.25 15.79; F133 -2.14 10.98 16.31; F134 -2.62 8.69 15.20; Cl136 -3.25 8.90 18.04"}, "notes_on_the_results": {"doubts": ["Its highest filled level lies at its back."]}, "run_times": ["search for the lowest product with the learned potential PET-MAD and D3(BJ), 2 runs (135 to 136 atoms): 342 to 610 s each on 16 vCPUs (AMD EPYC).", "r²SCAN+rVV10 relaxation, with the learned potential PET-MAD choosing the steps, 10 runs (131 to 136 atoms): 36 to 1,038 s each on 16 vCPUs (AMD EPYC, Intel Xeon).", "r²SCAN+rVV10 single point, with a search for lower electronic states, 13 runs (131 to 136 atoms): 62 to 487 s each on 16 vCPUs (AMD EPYC, AMD EPYC 9755, Intel Xeon, Intel Xeon 6975P-C).", "r²SCAN+rVV10 relaxation of a molecule in the DFT code, with the learned potential PET-MAD choosing the steps, 4 runs (1 to 5 atoms): 11 to 77 s each on 8 vCPUs (AMD EPYC).", "r²SCAN+rVV10 single point of a molecule in the DFT code, with a search for lower electronic states, 4 runs (1 to 5 atoms): 17 to 131 s each on 8 vCPUs (AMD EPYC, Intel Xeon).", "relaxations with the learned potential PET-MAD and D3(BJ) (135 atoms): 583 s on 8 vCPUs (AMD EPYC).", "search for the step's paths with the learned potential PET-MAD and D3(BJ) (136 atoms): 1,349 s on 16 vCPUs (AMD EPYC).", "starts for a second search with the learned potential PET-MAD and D3(BJ) (136 atoms): 326 s on 8 vCPUs (AMD EPYC).", "searches for saddles and their ends with a learned potential, and not DFT (136 atoms): 61 s on one shared H100.", "single points on a second search's paths with the learned potential PET-MAD and D3(BJ) (136 atoms): 99 s on 4 vCPUs (AMD EPYC).", "r²SCAN+rVV10 search for saddles and their ends in the DFT code, with the learned potential PET-MAD choosing the steps (136 atoms): 8,381 s on 16 vCPUs (Intel Xeon).", "first guesses at the step's saddles with the learned potential PET-MAD and D3(BJ) (136 atoms): 672 s on 16 vCPUs (AMD EPYC).", "relaxations with a learned potential, and not DFT (131 atoms): 5 s on one shared H100.", "checks of the proposed structures with the learned potential PET-MAD and D3(BJ) (136 atoms): 78 s on 8 vCPUs (AMD EPYC).", "rev-vdW-DF2 single point of a molecule in the DFT code, with a search for lower electronic states, 2 runs (1 to 5 atoms): 27 to 84 s each on 8 vCPUs (AMD EPYC).", "RPBE single point of a molecule in the DFT code, with a search for lower electronic states, 2 runs (1 to 5 atoms): 15 to 26 s each on 8 vCPUs (AMD EPYC).", "HSE06-D3(BJ) single point of a molecule in the DFT code, with a search for lower electronic states, 2 runs (1 to 5 atoms): 30 to 34 s each on 8 vCPUs (AMD EPYC).", "rev-vdW-DF2 single point, with a search for lower electronic states (135 atoms): 96 s on 16 vCPUs (Intel Xeon).", "RPBE single point, with a search for lower electronic states (135 atoms): 31 s on 16 vCPUs (AMD EPYC).", "HSE06-D3(BJ) single point, with a search for lower electronic states (135 atoms): 14 s on one H100.", "rev-vdW-DF2 single points on 4 structures in the DFT code, with a search for lower electronic states, 2 runs (136 atoms): 442 to 529 s each on 16 vCPUs (Intel Xeon, Intel Xeon 6975P-C).", "RPBE single points on 4 structures in the DFT code, with a search for lower electronic states, 2 runs (136 atoms): 266 to 423 s each on 16 vCPUs (AMD EPYC, Intel Xeon 6975P-C).", "HSE06-D3(BJ) single points on 4 structures in the DFT code, with a search for lower electronic states, 2 runs (136 atoms): 72 to 77 s each on one H100.", "r²SCAN+rVV10 force constants by finite differences in the DFT code, 6 runs (131 to 136 atoms): 430 to 3,414 s each on 16 vCPUs (AMD EPYC, Intel Xeon, Intel Xeon 6975P-C).", "r²SCAN+rVV10 force constants by finite differences in the DFT code, 2 runs (1 to 5 atoms): 99 to 150 s each on 8 vCPUs (AMD EPYC).", "search for open lines to the bond with the learned potential PET-MAD and D3(BJ) (136 atoms): 1,223 s on 16 vCPUs (Intel Xeon).", "r²SCAN+rVV10 search for a direct attack in the DFT code, with the learned potential PET-MAD choosing the steps, 5 runs (136 atoms): 1,875 to 3,139 s each on 16 vCPUs (Intel Xeon).", "single points of a molecule or a capped cluster in HSE06-D3(BJ), ωB97M-V, r²SCAN+rVV10, in a triple-zeta basis, in the DFT code, 7 runs (1 to 10 atoms): 4 to 121 s each on 8 vCPUs (AMD EPYC).", "CCSD(T) of a molecule or a capped cluster in a triple-zeta basis, with MP2 in a quadruple-zeta one, in the DFT code, 4 runs (9 to 10 atoms): 40 to 437 s each on 16 vCPUs (AMD EPYC, AMD EPYC 9755, Intel Xeon 6975P-C).", "CCSD(T) of a molecule or a capped cluster in a triple-zeta basis, with MP2 in a quadruple-zeta one, in the DFT code, 3 runs (1 to 5 atoms): 3 to 21 s each on 8 vCPUs (AMD EPYC)."]}